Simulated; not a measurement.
{"formula": "H5As3O10", "space_group": "P-1", "property": "Seebeck coefficient against doping and temperature", "of": {"carriers": "holes"}, "method": {"name": "Boltzmann equation at a constant relaxation time, on HSE06's bands with spin–orbit coupling, as our own script fitted them to its levels and r²SCAN's", "program": "The DFT code and BoltzTraP2 26.3.1", "known_error": "In our only tests with gaps over 1 eV in r²SCAN, on three oxides and TiCoSb, whose gaps reach 2.2 eV, it fell short of all 14 measured coefficients, typically by a third."}, "notes": ["BoltzTraP2 interpolated the bands from 225 k-points that symmetry leaves distinct, and misses further points near the edges by about 1 meV.", "Each mass is that of one parabolic band with as many holes and the same conductivity or Seebeck coefficient.", "The values without an axis are for grains of all orientations side by side. In so low a symmetry the axes are the conductivity's principal ones, which are found anew at each doping and temperature.", "While one sign of carrier conducts, the coefficient depends on how the relaxation time changes with energy, and not on its length. The second set of values has scattering in proportion to the density of states, which in doped crystals missed measurements by more, nearly always falling short, and sometimes had the wrong sign.", "Doping only moves the Fermi level in the static crystal's bands, which is crude at 10²¹ per cm³. Phonon drag and polarons are left out, and whether the crystal can be so doped or so heated isn't calculated.", "The remaining notes are on the crystal's structure and ground state.", "The gap in r²SCAN+rVV10 is typically 20 to 30% too narrow, by our tests."], "caution": "Some of these results are doubtful; see the notes after them.", "values": {"net_doping_per_cm3": [1e+18, 1e+19, 1e+20, 1e+21], "seebeck_coefficient_microvolt_per_K": {"300 K": [754, 556, 358, 162], "600 K": [817, 619, 421, 224], "900 K": [855, 656, 458, 260]}, "seebeck_coefficient_with_scattering_by_density_of_states_microvolt_per_K": {"300 K": [730, 531, 334, 149], "600 K": [796, 597, 399, 202], "900 K": [830, 632, 434, 235]}, "seebeck_coefficient_by_axis_microvolt_per_K": {"best conducting": {"300 K": [762, 563, 365, 169], "600 K": [818, 620, 422, 224], "900 K": [849, 650, 452, 254]}, "second": {"300 K": [729, 530, 332, 140], "600 K": [812, 614, 416, 224], "900 K": [865, 667, 469, 274]}, "third": {"300 K": [754, 555, 356, 152], "600 K": [819, 621, 422, 227], "900 K": [875, 677, 479, 285]}}, "conductivity_over_relaxation_time_1e18_per_ohm_m_s": {"300 K": [0.0034, 0.034, 0.34, 3.1], "600 K": [0.0026, 0.026, 0.26, 2.4], "900 K": [0.0021, 0.021, 0.21, 2.0]}, "conductivity_over_relaxation_time_by_axis_1e18_per_ohm_m_s": {"best conducting": {"300 K": [0.0071, 0.071, 0.71, 6.7], "600 K": [0.0056, 0.056, 0.55, 5.3], "900 K": [0.0044, 0.044, 0.44, 4.2]}, "second": {"300 K": [0.0021, 0.021, 0.2, 1.7], "600 K": [0.0014, 0.014, 0.14, 1.3], "900 K": [0.0011, 0.011, 0.11, 1.1]}, "third": {"300 K": [0.0011, 0.011, 0.11, 0.95], "600 K": [0.00081, 0.0081, 0.08, 0.74], "900 K": [0.00068, 0.0068, 0.068, 0.65]}}, "fermi_level_below_the_valence_band_top_eV": {"300 K": [-0.17, -0.11, -0.05, 0.02], "600 K": [-0.4, -0.28, -0.16, -0.03], "900 K": [-0.64, -0.46, -0.28, -0.09]}, "conductivity_mass_in_electron_masses": {"300 K": [8.2, 8.2, 8.3, 9.1], "600 K": [11, 11, 11, 12], "900 K": [14, 14, 14, 14]}, "seebeck_mass_in_electron_masses": {"300 K": [7.5, 7.5, 7.5, 6.8], "600 K": [6.1, 6.1, 6.1, 5.9], "900 K": [5.5, 5.5, 5.5, 5.3]}, "highest_power_factor_over_relaxation_time_1e10_W_per_m_K2_s": {"300 K": 8.3, "600 K": 12, "900 K": 13}, "doping_at_that_power_factor_per_cm3": {"300 K": 8e+20, "600 K": 1e+21, "900 K": 1e+21}, "seebeck_coefficient_at_that_power_factor_microvolt_per_K": {"300 K": 181, "600 K": 224, "900 K": 260}, "gap_of_these_bands_eV": 5.54}, "structure": {"cell": {"a": 4.666, "b": 5.645, "c": 7.128, "alpha": 100.49, "beta": 98.03, "gamma": 100.67}, "sites": [["H", "1a", 0, 0, 0], ["H", "2i", 0.2205, 0.6654, 0.8937], ["H", "2i", 0.439, 0.3009, 0.3293], ["As", "1f", 0.5, 0, 0.5], ["As", "2i", 0.1079, 0.2591, 0.7727], ["O", "2i", 0.0004, 0.794, 0.021], ["O", "2i", 0.1817, 0.735, 0.3979], ["O", "2i", 0.3228, 0.5515, 0.8169], ["O", "2i", 0.3341, 0.0633, 0.7229], ["O", "2i", 0.3096, 0.1986, 0.3945]], "relaxed_in": "r²SCAN+rVV10", "starting_structure": "a calculated one from the Materials Project"}, "ground_state": {"method": "r²SCAN+rVV10", "program": "dft", "energy_above_hull_meV_per_atom": 0, "magnetic_order": "none"}, "notes_on_the_results": {"notes": ["The holes are so heavy that they may hop rather than move in bands, which the calculation assumes.", "The bands are r²SCAN's, corrected by a fit to HSE06's own levels at 45 k-points. Near the edges the fit misses a point that is left out of it by about 4 meV, on average.", "The bands have a gap of 5.54 eV, against a gap of 4.23 eV in r²SCAN with spin–orbit coupling.", "Within 0.3 eV of their top, the valence bands have maxima at the zone-boundary point k = (0, 0, 0.5) (one valley) and at a point near k = (0.24, 0.11, −0.13) (2 valleys, 0.14 eV lower). Here k is in the reciprocal axes of the conventional cell. Valleys with a barrier of under 15 meV between them count as one.", "The highest power factor is sought among the dopings of 10¹⁷ to 10²¹ per cm³ that give the coefficient the carriers' own sign, and leave the Fermi level within 0.5 eV of the gap. At 600 and 900 K it is still rising at one of those limits."]}, "run_times": {"this_property": ["r²SCAN single point (18 atoms, 60 k-points): 12 s on 4 vCPUs (AMD EPYC).", "r²SCAN single point (18 atoms, 240 k-points): 9 s on 16 vCPUs (AMD EPYC).", "r²SCAN single point with band energies, 2 runs (18 atoms, 60 k-points): 7 s (bands at 30 k-points) and 11 s (bands at 212 k-points) on 16 vCPUs (AMD EPYC).", "r²SCAN+SOC single point with band energies, 6 runs (18 atoms, 60 k-points): from 10 s (bands at 4 k-points) to 48 s (bands at 123 k-points) on 16 vCPUs (Intel Xeon), summing to 2.3 min.", "Gaussian-process model of a hybrid's correction to the bands, 3 runs: 1 to 2 s each on 4 vCPUs (AMD EPYC), summing to 5 s.", "HSE06+SOC single point with band energies, 2 runs (18 atoms, 24 k-points, light settings): 85 s (bands at 13 k-points) and 2.1 min (bands at 18 k-points) on 16 vCPUs (Intel Xeon).", "BoltzTraP2, band interpolation and Boltzmann transport (18 atoms, 10 bands, 225 irreducible k-points): 8 s on 4 vCPUs (AMD EPYC).", "BoltzTraP2, band interpolation and search for valleys (18 atoms, 10 bands, 225 irreducible k-points): 5 s on 4 vCPUs (AMD EPYC).", "Together these used 1.7 vCPU-hours."]}}